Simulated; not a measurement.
{"material": "amorphous Si₉₀Sr₁₀ oxide", "family": "silicate glasses and oxynitrides", "design": {"base": "Si", "second": "Sr", "second_percent": 10, "third": null, "third_percent": 0, "fourth": null, "fourth_percent": 0, "nitrogen": 0}, "nominal_atomic_percent": {"O": 65.52, "Si": 31.03, "Sr": 3.45}, "method": "One cell of this glass, which learned potentials quenched from the melt and DFT then relaxed. One cell's values scatter about the glass's. Springs kept the hot anions from pairing. So fast a quench leaves more disorder than a real glass has, and the composition may really crystallise or unmix. VASP then calculated the cells in r²SCAN+rVV10 at one k-point, without spin. A cell counts as relaxed if no force is over 0.15 eV/Å. A learned potential proposes how the ions follow a strain or a field, and directions in which it slides are pinned. That can leave one cell's modulus a fifth too high. The moduli are Voigt's averages, an upper bound. Neighbours are counted within 1.32 times the cation's usual distance to its three nearest anions, and their means are over the cations. The mean bond length averages each kind of bond's median. The formation energy is from the elements' crystals and molecules, whose runs had their own cutoff and k-meshes, with no correction. The electrons' responses are plain r²SCAN's. The spectrum is of independent electrons on a finer mesh, with the empty bands raised by HSE06's shift. Tauc's line is fitted where α is 30,000 to 200,000 per cm, and no gap is given where it ends well below the cells' lowest transitions. The index is at 633 nm, from ε∞ in a finite field, with that spectrum's dispersion.", "check_against_measurements": {"summary": "Against measurements on dense films and bulk glasses of oxides and oxynitrides, this method's mean error, and its root-mean-square error in a change, were: density 1% low and 5% (45 cases); Young's modulus 18% low and 21% (29 cases); index 1% high and 3% (34 cases); dielectric constant κ 3% low and 37% (76 cases); Tauc gap 13% low and 23% (31 cases, and 1 with no value). Over amorphous materials of all sorts, they were 1% high and 2% for 50 bond lengths, and 1% high and 13% for 53 coordination numbers. No formation energy or thermal conductivity was compared.", "properties": {"density": {"bar": "met", "least_change_taken_as_resolved": "12%"}, "Young's modulus": {"bar": "missed, with an error in a change of 21% (23% among films), against a bar of 11% and 64% for predicting no change", "least_change_taken_as_resolved": "26%"}, "refractive index": {"bar": "missed, with an error in a change of 4.1% among films, against a bar of 3.5% and 19% for predicting no change", "least_change_taken_as_resolved": "7%"}, "dielectric constant κ": {"bar": "missed, with an error in a change of 37% (45% among films), against a bar of 15% and 90% for predicting no change", "least_change_taken_as_resolved": "45%"}, "Tauc gap": {"bar": "missed, with an error in a change of 23%, against a bar of 9% and 39% for predicting no change", "least_change_taken_as_resolved": "26%"}, "mean bond length": {"bar": "missed, with an error in a change of 2.7% among films, against a bar of 2% and 22% for predicting no change", "least_change_taken_as_resolved": "4%"}, "mean coordination number": {"bar": "missed, with an error in a change of 13% (15% among films), against a bar of 10% and 69% for predicting no change", "least_change_taken_as_resolved": "17%"}}}, "atoms_in_the_cell": {"O": 65, "Si": 31, "Sr": 3}, "density_g_per_cm3": 2.434, "youngs_modulus_gpa": 66.494, "mean_coordination": 4.147, "mean_bond_length_angstrom": 1.738, "formation_energy_ev_per_atom": -2.991, "static_dielectric_constant": 4.527, "refractive_index": 1.491, "tauc_gap_ev": 7.17, "bulk_modulus_gpa": 44.189, "shear_modulus_gpa": 26.614, "electronic_dielectric_constant": 2.197, "hse06_gap_between_levels_at_gamma_ev": 5.666, "failures": [], "structure_from_the_learned_potential": {"cubic_cell_side_angstrom": 11.46, "positions_angstrom": {"O": [[4.897, 8.206, 7.748], [4.769, 2.759, 10.421], [4.906, 7.168, 0.642], [4.858, 3.818, 6.059], [6.339, 7.673, 9.867], [5.432, 2.693, 3.807], [0.658, 6.863, 6.131], [7.552, 7.088, 2.255], [0.711, 6.224, 3.155], [7.722, 0.575, 9.202], [4.783, 10.616, 11.424], [3.84, 6.938, 9.792], [3.206, 5.556, 3.642], [2.219, 11.222, 11.22], [1.636, 3.867, 2.354], [6.827, 9.803, 8.453], [0.38, 1.404, 0.684], [10.241, 8.578, 6.781], [2.779, 8.791, 0.434], [9.655, 6.047, 6.79], [0.54, 9.751, 8.371], [7.244, 4.858, 3.987], [10.357, 1.121, 8.997], [9.273, 11.44, 11.166], [4.332, 1.26, 5.904], [0.78, 1.442, 3.253], [10.416, 7.707, 9.282], [2.48, 6.203, 1.205], [2.347, 7.644, 7.796], [7.105, 5.193, 6.779], [5.788, 5.219, 10.498], [3.318, 9.5, 9.488], [2.976, 4.437, 9.203], [7.424, 2.712, 2.28], [7.974, 0.202, 1.913], [10.514, 10.991, 2.016], [0.357, 0.402, 6.855], [0.217, 3.014, 7.668], [6.129, 3.533, 8.441], [9.474, 10.098, 8.878], [1.45, 9.432, 5.988], [3.204, 7.543, 5.331], [9.845, 5.072, 2.491], [8.498, 5.798, 9.053], [8.306, 1.199, 4.351], [2.931, 2.648, 4.269], [2.812, 11.088, 7.369], [9.852, 1.987, 2.284], [7.491, 0.125, 6.599], [8.537, 9.273, 1.045], [10.084, 7.058, 4.456], [10.695, 5.322, 10.392], [7.176, 2.669, 6.179], [9.623, 1.723, 6.553], [2.22, 2.342, 10.616], [3.563, 8.01, 2.768], [3.327, 2.017, 8.272], [8.783, 6.896, 11.357], [10.205, 7.616, 2.004], [7.337, 3.092, 10.843], [5.513, 6.861, 4.011], [5.293, 0.375, 8.147], [2.809, 1.624, 1.668], [7.524, 7.595, 7.438], [5.84, 4.903, 2.115]], "Si": [[6.396, 8.282, 8.362], [8.184, 1.444, 5.952], [3.365, 10.061, 11.035], [11.173, 1.033, 2.106], [9.267, 0.091, 9.541], [3.417, 7.553, 1.213], [8.192, 6.121, 7.499], [6.578, 6.086, 3.062], [6.287, 3.82, 6.878], [6.098, 3.7, 10.066], [3.906, 0.813, 7.42], [6.805, 11.323, 8.034], [1.98, 5.441, 2.56], [10.553, 6.371, 3.023], [4.36, 2.63, 5.04], [1.971, 1.254, 0.282], [2.084, 2.407, 2.917], [3.588, 8.115, 8.721], [1.285, 10.584, 7.155], [9.648, 6.452, 10.035], [10.542, 9.023, 8.328], [5.237, 6.705, 10.582], [3.32, 2.976, 9.594], [3.892, 6.997, 3.984], [1.929, 7.9, 6.241], [8.381, 1.515, 2.804], [9.134, 10.742, 1.166], [10.508, 7.173, 5.984], [10.949, 1.65, 7.52], [6.443, 3.729, 3.098], [8.759, 7.678, 1.314]], "Sr": [[6.231, 0.906, 11.453], [0.878, 5.079, 8.514], [9.447, 3.903, 0.498]]}}, "structure_relaxed_by_dft": {"cubic_cell_side_angstrom": 11.404, "positions_angstrom": {"O": [[4.883, 8.155, 7.73], [4.738, 2.753, 10.399], [4.882, 7.175, 0.688], [4.799, 3.835, 6.047], [6.33, 7.632, 9.856], [5.385, 2.69, 3.798], [0.653, 6.81, 6.085], [7.541, 7.054, 2.231], [0.722, 6.186, 3.164], [7.71, 0.609, 9.167], [4.73, 10.571, 11.39], [3.824, 6.914, 9.787], [3.22, 5.506, 3.612], [2.176, 11.211, 11.116], [1.615, 3.835, 2.329], [6.791, 9.769, 8.488], [0.352, 1.426, 0.712], [10.188, 8.544, 6.719], [2.715, 8.772, 0.441], [9.605, 6.009, 6.738], [0.555, 9.684, 8.324], [7.226, 4.818, 3.946], [10.341, 1.157, 8.935], [9.287, 0.005, 11.109], [4.313, 1.269, 5.9], [0.769, 1.416, 3.28], [10.359, 7.65, 9.204], [2.458, 6.176, 1.19], [2.331, 7.587, 7.769], [7.042, 5.194, 6.724], [5.769, 5.194, 10.51], [3.279, 9.462, 9.437], [2.995, 4.451, 9.12], [7.347, 2.664, 2.238], [7.931, 0.17, 1.884], [10.47, 10.908, 2.028], [0.339, 0.376, 6.785], [0.269, 3.007, 7.538], [6.088, 3.538, 8.421], [9.44, 10.07, 8.816], [1.453, 9.368, 5.936], [3.216, 7.466, 5.334], [9.8, 5.05, 2.421], [8.447, 5.728, 8.997], [8.195, 1.16, 4.329], [2.886, 2.653, 4.28], [2.808, 11.018, 7.323], [9.787, 1.962, 2.316], [7.449, 0.1, 6.581], [8.509, 9.21, 0.975], [10.016, 7.025, 4.403], [10.68, 5.25, 10.283], [7.105, 2.648, 6.166], [9.565, 1.721, 6.496], [2.171, 2.419, 10.606], [3.503, 7.982, 2.781], [3.276, 1.985, 8.284], [8.766, 6.817, 11.283], [10.197, 7.59, 1.963], [7.33, 3.065, 10.797], [5.51, 6.846, 3.982], [5.269, 0.392, 8.145], [2.789, 1.596, 1.68], [7.512, 7.581, 7.422], [5.79, 4.885, 2.087]], "Si": [[6.379, 8.249, 8.357], [8.116, 1.428, 5.926], [3.312, 10.032, 10.977], [11.108, 1.013, 2.134], [9.256, 0.121, 9.485], [3.372, 7.542, 1.219], [8.146, 6.09, 7.453], [6.561, 6.055, 3.029], [6.232, 3.818, 6.857], [6.077, 3.686, 10.045], [3.884, 0.813, 7.409], [6.777, 11.277, 8.028], [1.98, 5.401, 2.544], [10.514, 6.336, 2.982], [4.318, 2.636, 5.035], [1.939, 1.283, 0.286], [2.061, 2.386, 2.924], [3.568, 8.069, 8.696], [1.284, 10.521, 7.102], [9.618, 6.379, 9.957], [10.491, 8.977, 8.271], [5.222, 6.68, 10.581], [3.294, 2.993, 9.566], [3.889, 6.955, 3.968], [1.927, 7.84, 6.211], [8.305, 1.483, 2.788], [9.109, 10.672, 1.142], [10.449, 7.135, 5.928], [10.91, 1.654, 7.436], [6.396, 3.704, 3.06], [8.745, 7.622, 1.277]], "Sr": [[6.192, 0.901, 0.01], [0.903, 5.069, 8.391], [9.484, 3.808, 0.443]]}}, "run_times": ["melt and quench on the learned potential PET-MAD-S 1.6, 3 runs (99 atoms): 7,955 to 8,727 s each on 4 vCPUs (AMD EPYC).", "r²SCAN+rVV10 relaxation in VASP, 6 runs (99 to 101 atoms): 446 to 952 s each on 16 vCPUs (AMD EPYC, Intel Xeon).", "r²SCAN response to a field in VASP, 4 runs (99 to 101 atoms): 874 to 2,498 s each on 16 vCPUs (AMD EPYC, Intel Xeon).", "r²SCAN response to a field in VASP (again, by damped steps, as the Born charges had missed their sum rule), 3 runs (99 to 101 atoms): 1,184 to 2,813 s each on 16 vCPUs (AMD EPYC, Intel Xeon).", "r²SCAN+rVV10 force constants in VASP, 4 runs (99 to 101 atoms): 388 to 1,274 s each on 16 vCPUs (AMD EPYC, Intel Xeon).", "r²SCAN+rVV10 elastic constants in VASP, 6 runs (99 to 101 atoms): 616 to 2,076 s each on 16 vCPUs (AMD EPYC, Intel Xeon).", "HSE06 levels in VASP, 4 runs (99 to 101 atoms): 151 to 203 s each on 16 vCPUs (AMD EPYC, Intel Xeon).", "r²SCAN optical spectrum in VASP, 4 runs (99 to 101 atoms): 432 to 809 s each on 16 vCPUs (AMD EPYC, Intel Xeon).", "melt and quench on the learned potential PET-MAD-S 1.6 (with VASP's single points, to correct its pressure), 3 runs (101 atoms): 6,397 to 6,821 s each on 4 vCPUs (AMD EPYC)."]}